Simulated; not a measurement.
{"material": "A monolayer of NbOI₂, of NbOI₂'s type, at +4% strain along y (with x held)", "series": ["A monolayer of NbOI₂: the strain along y (with x held) changes"], "method": "Plane-wave PAW DFT in VASP, with static nuclei and a dipole correction, for a free-standing layer. It's relaxed in r²SCAN+rVV10 at 700 eV and 8×4 k-points, and everything is relaxed again in each of r²SCAN, PBEsol and LDA. The strain is from each method's own relaxed lattice (positive is tensile), and is held. No larger cell was tried, so an antipolar or other form could lie lower. HSE06 gives single points on the r²SCAN+rVV10 structures, at 450 eV and 6×4 k-points. Levels are generalised Kohn–Sham ones, on the mesh and the lines of symmetry, or for HSE06 on its mesh and at the main method's edges and valleys. Spin–orbit coupling is left out unless it's named, and starts with spin were tried in r²SCAN+rVV10. The layer's type of structure is assumed, and it may never have been made in that form. The polar form is tested by shaking it and relaxing it again without symmetry, in one cell. A reversal is the same in every cell, on the polar form's lattice. Its path is a climbing-image elastic band without symmetry, by way of the lowest of several forms that lie midway between the polarities. Any other of those that lies under that band's top gets a band too, and the lowest top, to within 1%, is the barrier. It's tested for a lower way beside it, by its curvatures or, if it's a midway form, by a shake. HSE06's barrier is only the highest of its energies at the summits and wells of r²SCAN+rVV10's path, and not its own saddle's. Real layers switch by nuclei and moving walls, so the barrier gives no coercive field or Curie temperature. The FFT grids are set by hand, so that compared runs share them, and VASP warns wherever one is under its accurate size.", "definitions": "The layer has metal–oxygen chains along x, which halogens bridge along y, in a rectangular cell of 8 atoms. Its polar shift is the metals' along x, from midway between their oxygens. The pairing is the difference between the long and short metal–metal distances along y. The polarisation is the dipole per area, from Berry phases on the straight way from no shift, and the effective charge is a metal's share of that dipole over the shift. The barrier is the top of the path over the polar form, with that form's lattice held.", "known_errors": ["Against measurements, r²SCAN+rVV10's mean absolute error, as a share of their mean, is 0.4% for lattice constants (16 values; 8% in changes between like cases, with 15 of 16 the right way; mark met); 21% for polar displacements in the types of NbOI₂ and CuInP₂S₆ (8 values, mostly too low; 33% in changes between like cases, with 5 of 5 the right way; mark missed); 5% for the metals' pairing in NbOI₂'s type (3 values, mostly too high; 16% in changes between like cases, with 3 of 3 the right way; mark met); and it's right on whether one cell is polar, antipolar or centred for 17 of 17 compounds (mark met). The marks are our own, and were set beforehand. Nearly all those measurements are of bulk crystals, and some at room temperature. They don't include the lattices of SnS, SnSe, GeS or GeSe, on which the methods differ far more.", "Polarisations and barriers weren't checked against measurements. In an early sample of these monolayers, r²SCAN+rVV10's barriers differ from the RPA's by 4.6% (4 cases, mostly above, and 8% at worst). A barrier depends steeply on the lattice. Repeats with other shakes and four times the search found no lower form, and moved the relaxed barriers by up to 0.2 meV a cell in SnS, GeSe and In₂Se₃, and 2.5 meV (0.9%) in CuInP₂S₆.", "In an early sample, Quantum ESPRESSO differs from VASP by 0.1% (2 cases, mostly below, and 0.8% at worst) in the polarisation, and 3.0% (2 cases, and 47% at worst) in the barrier. Each such percentage is the sum of the differences' sizes over the sum of the values'. A later case can differ by more than the sample's worst.", "Band edges and gaps weren't checked against measurements. These methods' gaps, HSE06's included, are usually under a free layer's quasiparticle gap."], "verdict": {"r²SCAN+rVV10": "The polar form is a local minimum.", "r²SCAN": "The polar form is a local minimum.", "PBEsol": "It has no polar well of 0.1 meV a cell or more.", "LDA": "It has no polar well of 0.1 meV a cell or more.", "methods_agree_on_whether_it_has_a_stable_polar_form": "no"}, "form_relaxed_from_a_polar_start": {"r²SCAN+rVV10": {"lattice_A": [3.894, 7.812], "thickness_A": 4.52, "polar_shift_A": 0.104, "pairing_A": 1.322}, "r²SCAN": {"lattice_A": [3.916, 7.852], "thickness_A": 4.51, "polar_shift_A": 0.131, "pairing_A": 1.321}, "PBEsol": {"lattice_A": [3.86, 7.765], "thickness_A": 4.48, "polar_shift_A": 0.024, "pairing_A": 1.293}, "LDA": {"lattice_A": [3.834, 7.698], "thickness_A": 4.46, "polar_shift_A": 0.0, "pairing_A": 1.281}, "r²SCAN+rVV10_bonds_A": ["Nb: 1 O at 1.84, 1 O at 2.05, 2 I at 2.78, 2 I at 2.93"], "tension_along_x_and_y_N_per_m": {"r²SCAN+rVV10": [0.21, 2.55], "r²SCAN": [0.21, 2.47], "PBEsol": [0.24, 2.37], "LDA": [0.09, 2.49]}, "polarisation_pC_per_m": {"r²SCAN+rVV10": 106.0, "r²SCAN": 127.0, "HSE06": 103.0}, "effective_charge_e": {"r²SCAN+rVV10": 9.6, "r²SCAN": 9.3, "HSE06": 9.4}, "gap_eV": {"r²SCAN+rVV10": 0.987, "r²SCAN": 1.04, "PBEsol": 0.529, "PBEsol with spin–orbit coupling": 0.522, "LDA": 0.484, "HSE06": 1.668}, "valence_and_conduction_edges_against_the_vacuum_above_eV": {"r²SCAN+rVV10": [-5.487, -4.5], "r²SCAN": [-5.475, -4.435], "PBEsol": [-5.184, -4.656], "PBEsol with spin–orbit coupling": [-5.154, -4.632], "LDA": [-5.346, -4.861], "HSE06": [-5.88, -4.213]}, "their_places": {"r²SCAN+rVV10": ["X", "Γ"], "PBEsol with spin–orbit coupling": ["X", "Γ"], "HSE06": ["X", "Γ"]}}, "other_forms'_energies_on_that_lattice_meV_per_cell": {"with no polar shift": {"r²SCAN+rVV10": 18.03, "r²SCAN": 41.5, "PBEsol": 0.03, "LDA": 0.0, "HSE06": 52.11}, "with the cell's two metals shifted opposite ways": {"r²SCAN+rVV10": 3.08, "r²SCAN": 4.78, "PBEsol": "relaxes to no shift", "LDA": "relaxes to no shift"}}, "reversal_with_the_lattice_held": {"barrier_meV_per_cell": {"r²SCAN+rVV10": 9.79, "r²SCAN": 21.77, "HSE06": 27.37}, "methods_agree_that_the_top_is_above_the_polar_form": "yes", "route": {"r²SCAN+rVV10": "By the form with the cell's two metals shifted opposite ways, with a top on each side of that.", "r²SCAN": "By the form with the cell's two metals shifted opposite ways, with a top on each side of that."}, "r²SCAN+rVV10_path": {"note": "The second half is the first one's image.", "distance_over_all_atoms_A": [0.0, 0.04, 0.07, 0.11, 0.16, 0.2], "energy_meV_per_cell": [0.0, 2.3, 6.9, 9.8, 5.3, 3.1], "polar_shift_A": [0.1, 0.09, 0.07, 0.05, 0.02, 0.0], "bonds_at_the_top_A": ["Nb: 1 O at 1.84, 1 O at 2.05, 2 I at 2.78, 2 I at 2.93", "Nb: 1 O at 1.94, 1 O at 1.95, 2 I at 2.78, 2 I at 2.93"], "largest_force_left_at_the_top_eV_per_A": 0.005}}, "r²SCAN+rVV10_structure_relaxed_from_a_polar_start": {"cell_A": [[3.8938, 0.0, 0.0], [0.0, 7.8116, 0.0], [0.0, 0.0, 19.0]], "fractional_positions": {"Nb": "0.0344 0.7923 0.5000; 0.0344 0.2077 0.5000", "O": "0.5076 0.7887 0.5000; 0.5076 0.2113 0.5000", "I": "0.0058 0.0000 0.6189; 0.0058 0.0000 0.3811; 0.0031 0.5000 0.5967; 0.0031 0.5000 0.4033"}}, "run_times": ["r²SCAN+rVV10 relaxation in VASP, 4 runs (8 atoms): 756 to 1,819 s each on 32 vCPUs (AMD EPYC, Intel Xeon).", "r²SCAN+rVV10 relaxation in VASP, 4 runs (8 atoms): 365 to 1,405 s each on 16 vCPUs (AMD EPYC, Intel Xeon).", "r²SCAN+rVV10 single point and bands in VASP (8 atoms): 702 s on 32 vCPUs (AMD EPYC).", "r²SCAN+rVV10 elastic band in VASP, 3 runs (8 atoms): 1,832 to 3,232 s each on 32 vCPUs (AMD EPYC).", "r²SCAN+rVV10 Berry phases in VASP (8 atoms): 872 s on 32 vCPUs (AMD EPYC).", "r²SCAN relaxation in VASP, 3 runs (8 atoms): 559 to 1,645 s each on 16 vCPUs (AMD EPYC, Intel Xeon).", "r²SCAN single point and bands in VASP (8 atoms): 1,045 s on 32 vCPUs (AMD EPYC).", "r²SCAN relaxation in VASP, 3 runs (8 atoms): 637 to 1,084 s each on 32 vCPUs (AMD EPYC, Intel Xeon).", "r²SCAN elastic band in VASP, 3 runs (8 atoms): 2,074 to 2,723 s each on 32 vCPUs (AMD EPYC).", "r²SCAN Berry phases in VASP (8 atoms): 924 s on 32 vCPUs (AMD EPYC).", "PBEsol relaxation in VASP, 4 runs (8 atoms): 207 to 1,890 s each on 8 vCPUs (AMD EPYC, Intel Xeon).", "PBEsol single point and bands in VASP (8 atoms): 491 s on 16 vCPUs (AMD EPYC).", "PBEsol single point and bands with spin–orbit coupling in VASP (8 atoms): 2,445 s on 32 vCPUs (AMD EPYC).", "PBEsol relaxation in VASP, 2 runs (8 atoms): 932 to 1,406 s each on 16 vCPUs (AMD EPYC).", "LDA relaxation in VASP, 4 runs (8 atoms): 343 to 2,030 s each on 8 vCPUs (AMD EPYC).", "LDA single point and bands in VASP (8 atoms): 418 s on 16 vCPUs (AMD EPYC).", "LDA relaxation in VASP, 2 runs (8 atoms): 704 to 1,224 s each on 16 vCPUs (AMD EPYC).", "HSE06 single point in VASP, 4 runs (8 atoms): 1,295 to 7,483 s each on 32 vCPUs (AMD EPYC).", "r²SCAN+rVV10 single points with spin in VASP (8 atoms): 839 s on 32 vCPUs (Intel Xeon).", "r²SCAN+rVV10 single points with spin in VASP (8 atoms): 1,519 s on 16 vCPUs (Intel Xeon).", "HSE06 Berry phases in VASP (8 atoms): 1,715 s on 16 vCPUs (AMD EPYC)."]}